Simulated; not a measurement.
{"formula": "CsRb3P2O7", "space_group": "C2/m", "property": "spin–orbit splittings at the band edges", "method": {"name": "r²SCAN with spin–orbit coupling", "program": "dft", "known_error": "In our tests on 11 semiconductors with no atom heavier than tellurium, r²SCAN's split-off energies were typically 5% under the measured ones (in Carrier and Wei, arXiv:cond-mat/0403409), while its gaps are usually too narrow, and its spin splittings have had only one test against measurement (Sakano et al., arXiv:1205.3005)."}, "notes": ["The bands, and so the gap, were made self-consistent with spin–orbit coupling, with no atom moved.", "The crystal has an inversion, which with time reversal keeps every level twofold, so no band's spins are split.", "Coordinates of k are in the reciprocal axes of the conventional cell.", "The remaining notes are on the crystal's structure and ground state.", "The gap in r²SCAN is typically 20 to 30% too narrow, by our tests."], "values": {"r²SCAN_gap_without_the_coupling_eV": 5.25, "r²SCAN_gap_with_the_coupling_eV": 5.25, "valence_top_at": "zone-boundary point k = (0, 0, 0.5)", "conduction_bottom_at": "Γ", "valence_spin_splitting_meV": 0, "valence_spin_splitting_coefficient_α_eV_Å": 0, "conduction_spin_splitting_meV": 0, "conduction_spin_splitting_coefficient_α_eV_Å": 0}, "structure": {"cell": {"a": 10.385, "b": 6.55, "c": 7.264, "beta": 105.52}, "sites": [["Cs", "2a", 0, 0, 0], ["Rb", "2c", 0, 0, 0.5], ["Rb", "4i", 0.3255, 0, 0.2982], ["P", "4i", 0.3783, 0, 0.8004], ["O", "2b", 0, 0.5, 0], ["O", "4i", 0.2486, 0, 0.8583], ["O", "8j", 0.0995, 0.3081, 0.3063]], "relaxed_in": "r²SCAN", "starting_structure": "a calculated one from the Open Quantum Materials Database"}, "ground_state": {"method": "r²SCAN", "program": "dft", "energy_above_hull_meV_per_atom": 13, "magnetic_order": "none"}, "notes_on_the_results": {"notes": ["Without the coupling, neither edge is a threefold level that lies clear of the other bands, so no split-off energy is given."]}, "run_times": {"this_property": ["r²SCAN+SOC single point with band energies (13 atoms, 48 k-points, with a search for the band edges over many further k-points): 7 s on 16 vCPUs (AMD EPYC)."]}}